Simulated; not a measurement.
{"formula": "CrNiRh4Ga2", "space_group": "P4/mmm", "property": "magnetic moments under pressure", "method": {"name": "r²SCAN, from cells of slightly less and more volume with the shape and atoms relaxed, at 0 K", "program": "dft", "known_error": "In our tests of r²SCAN on three strongly magnetic metals, the net moment's fall with pressure was within 12% of the measured one in two of them, but three times too small in YFe₂, and in 29 crystals whose d ln m/d ln V was 1 or more, another meta-GGA found no magnetic order in half, and typically differed by a factor of two in the rest."}, "notes": ["The remaining notes are on the crystal's structure and ground state.", "r²SCAN puts the magnetic metals Cr, Fe and Co too low in energy beside many of their compounds, so one that has been made can seem unstable, most of all where that element is among its competing phases.", "r²SCAN can give a metal moments that are too large, or that the real one lacks, and can choose the wrong order."], "caution": "Some of these results are doubtful; see the notes after them.", "structure": {"cell": {"a": 4.216, "c": 5.974}, "sites": [["Cr", "1a", 0, 0, 0], ["Ni", "1d", 0.5, 0.5, 0.5], ["Rh", "4i", 0, 0.5, 0.2513], ["Ga", "1b", 0, 0, 0.5], ["Ga", "1c", 0.5, 0.5, 0]], "relaxed_in": "r²SCAN", "starting_structure": "a calculated one from the Open Quantum Materials Database"}, "values": {"log_moment_slope_with_log_volume": 0.66, "hydrostatic_bulk_modulus_GPa": 216}, "ground_state": {"method": "r²SCAN", "program": "dft", "energy_above_hull_meV_per_atom": 2, "magnetic_order": "ferromagnetic", "kind_of_order_is_decided_in_this_method": false}, "notes_on_the_results": {"notes": ["With 2% less and more volume (steps of 0.02 in ln V), and the shape and atoms relaxed, in the same magnetic order, the pressure changes by +4.53 and −4.10 GPa, which is a bulk modulus of 216 GPa. Each 1% of volume changes a by 0.34% and c by 0.33%.", "The integral of the spin density's size, which is 0.67 μB per atom, changes by −1.32% when squeezed and by +1.33% when stretched, so d ln m/d ln V is 0.66. The net moment changes by −0.038 and +0.038 μB per formula unit.", "Its elastic constants didn't settle whether the structure is mechanically stable, and these results are for it with its symmetry kept."]}, "run_times": {"this_property": ["r²SCAN relaxation in a fixed cell, 7 runs (32 atoms, 216 k-points, spin-polarised): from 2.0 min (1 step) to 3.7 min (3 steps) on 16 vCPUs (AMD EPYC), summing to 21 min."]}}